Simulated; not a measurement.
{"formula": "NaI", "space_group": "Fm-3m", "property": "relaxed structure and ground state", "method": {"name": "vdW-DF3-opt2", "program": "VASP 6.6.1", "in_general": "The crystal is relaxed with density functional theory in VASP, a plane-wave PAW code, using vdW-DF3-opt2, a nonlocal van der Waals functional, with spin. DFT starts from a learned potential's guess (PET-MAD or PET-OMat) where that lies near the starting structure, and from the starting structure too where the guess goes far. A few collinear magnetic orders are tried wherever a moment survives, and the relaxation keeps the starting symmetry unless such an order lowers it. All this is at 0 K, for perfectly ordered crystals, without zero-point energy, spin–orbit coupling or a Hubbard U. VASP gives the energies, forces and stresses, and our own optimiser moves the atoms and the cell, with the stress corrected for the finite cutoff.", "caveats": ["Spin–orbit coupling, which is left out, may narrow this gap. In our tests on 207 iodides, pooled over methods from PBE and r²SCAN to hybrids and G₀W₀, it took 0.2 eV off the gap in the median, and up to 0.5."]}, "values": {"volume_Å3_per_atom": 32.93, "density_g_per_cm3": 3.78, "formation_energy_eV_per_atom": -1.295, "band_gap_eV": 3.59, "least_direct_gap_eV": 3.59, "magnetic_order": "none"}, "structure": {"cell": {"a": 6.411}, "sites": [["Na", "4a", 0, 0, 0], ["I", "4b", 0.5, 0.5, 0.5]], "relaxed_in": "vdW-DF3-opt2", "starting_structure": "a measured one from the Crystallography Open Database", "before_relaxation": {"space_group": "Fm-3m", "cell": {"a": 6.473}, "sites": [["Na", "4a", 0, 0, 0], ["I", "4b", 0.5, 0.5, 0.5]]}}, "measured": ["Measured at an unlisted temperature: a = 6.473 Å (Wyckoff, Crystal Structures, volume 1, 1963; COD 9008681). The relaxed volume is 2.9% smaller."], "notes_on_the_results": {"notes": ["Relaxed NaI: space group Fm-3m, 2 atoms in the primitive cell, 32.93 Å³ per atom, 3.78 g/cm³", "Neighbours: Na has 6 I at 3.21 Å [NaI₆ octahedron]. I has 6 Na at 3.21 Å.", "Formation energy: −1.295 eV per atom, from bcc Na (space group Im-3m) and solid I₂ (space group Cmce).", "Magnetism: no moments survive from a start with parallel spins.", "Band gap (vdW-DF3-opt2): 3.59 eV, direct, at Γ. Spin–orbit coupling, which is left out, may narrow this gap. In our tests on 207 iodides, pooled over methods from PBE and r²SCAN to hybrids and G₀W₀, it took 0.2 eV off the gap in the median, and up to 0.5."]}, "run_times": {"this_calculation": ["VASP, vdW-DF3-opt2 single point, 2 runs (2 atoms): 7 s (4×4×4 k-mesh, spin-polarised, light settings) and 12 s (7×7×7 k-mesh) on 16 vCPUs (AMD EPYC).", "The learned potential PET-OMat, finite-difference Hessian to precondition DFT's relaxation (2 atoms): 10 s on 4 vCPUs (AMD EPYC).", "VASP, vdW-DF3-opt2 relaxation (2 atoms, 4×4×4 k-mesh, 2 steps): 15 s on 16 vCPUs (AMD EPYC).", "VASP, vdW-DF3-opt2 single point with band energies (2 atoms, 5×5×5 k-mesh, bands at 49 k-points): 19 s on 16 vCPUs (AMD EPYC).", "Together these used 15 vCPU-minutes."]}}